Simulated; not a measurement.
{"formula": "V2RuPt8", "space_group": "C2/m", "property": "Mössbauer parameters", "of": {"nucleus": "99Ru"}, "method": {"name": "r²SCAN", "program": "dft", "known_error": "In our tests its isomer shifts missed 11 measured ones by 0.06 mm/s on average, of a range of 1.9."}, "notes": ["The parameters are for atoms at rest. Velocities are for the γ ray of 89.4 keV. The coupling is eQVzz, for the excited level's tabulated quadrupole moment Q of +231 mb (Stone, IAEA, INDC(NDS)-0833, 2021).", "The hyperfine field rests on the calculated magnetic order, leaves out its orbital and dipolar parts, which can be as large, and isn't given as a value. In our tests on two oxides, with parallel spins, it was 0.9 and 2.9 times the measured one.", "The isomer shift is against Ru metal, from the density at the nucleus by a straight line that is fitted to the measured shifts of 11 sites. Four of those are complex ions, which we calculated in salts of our own choice. We haven't compared this nucleus's calculated couplings with measured ones.", "Spin–orbit coupling is left out, which can move the gradients at and beside Pt. In our tests it moved some heavy elements' by next to nothing, and Bi's in Bi₂Se₃ by over half.", "The gradients are those of the magnetic state, whose order, uneven filling of the orbitals or slight distortion can give a site a gradient or an asymmetry that the structure's symmetry forbids.", "The remaining notes are on the crystal's structure and ground state.", "The magnetic orders were compared without spin–orbit coupling, which is strong on Ru, and can change which is lowest.", "r²SCAN can give a metal moments that are too large, or that the real one lacks, and can choose the wrong order."], "values": {"sites": {"Ru": {"isomer_shift_mm_per_s": -0.45, "quadrupole_coupling_mm_per_s": -0.16, "Vzz_1e21_V_per_m2": -2.1, "asymmetry": 0.43, "Vzz_axis": "at 28° to its shortest bond (to Pt)", "contact_hyperfine_field_T": null}}}, "structure": {"cell": {"a": 14.048, "b": 3.888, "c": 6.202, "beta": 106.07}, "sites": [["V", "4i", 0.2772, 0, 0.356], ["Ru", "2a", 0, 0, 0], ["Pt", "4i", 0.0983, 0, 0.4531], ["Pt", "4i", 0.1815, 0, 0.9136], ["Pt", "4i", 0.357, 0, 0.7993], ["Pt", "4i", 0.4526, 0, 0.2681]], "relaxed_in": "r²SCAN", "starting_structure": "a calculated one from the Alexandria database"}, "ground_state": {"method": "r²SCAN", "program": "dft", "energy_above_hull_meV_per_atom": 65, "magnetic_order": "ferrimagnetic"}, "notes_on_the_results": {"notes": ["At Ru the calculation gives a contact hyperfine field of size 26.6 T.", "By Löwdin's projections, Ru's d orbitals hold 7.22 electrons, and dxy + dx²−y² − (dxz + dyz)/2 − dz² is −0.07, with z along the axis of Vzz. These counts move charge from anions to cations, so they compare only between sites with like neighbours, and to about 0.03 electron. A positive imbalance makes Vzz more positive, but uneven p orbitals, which aren't counted, often outweigh it."]}, "run_times": {"this_property": ["r²SCAN single point with electric field gradients, 2 runs (11 atoms, spin-polarised): 85 s (600 k-points) and 4.1 min (1,250 k-points) on 16 vCPUs.", "r²SCAN single point (11 atoms, 600 k-points, spin-polarised): 3.1 min on 16 vCPUs (Intel Xeon).", "Together these used 2.3 vCPU-hours."]}}